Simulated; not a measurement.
{"material": "amorphous In₆₀Ga₁₇Zn₁₃W₁₀ oxide", "family": "amorphous oxide semiconductors", "design": {"base": "In", "second": "Zn", "second_percent": 13, "third": "Ga", "third_percent": 17, "fourth": "W", "fourth_percent": 10}, "nominal_atomic_percent": {"Ga": 6.58, "In": 23.21, "O": 61.32, "W": 3.87, "Zn": 5.03}, "method": "One cell of this glass, which learned potentials quenched from the melt and DFT then relaxed. One cell's values scatter about the glass's. Springs kept the hot anions from pairing. So fast a quench leaves more disorder than a real glass has, and the composition may really crystallise or unmix. VASP then calculated the cells in r²SCAN+rVV10 at one k-point, without spin. A cell counts as relaxed if no force is over 0.15 eV/Å. A learned potential proposes how the ions follow a strain or a field, and directions in which it slides are pinned. That can leave one cell's modulus a fifth too high. The moduli are Voigt's averages, an upper bound. Neighbours are counted within 1.32 times the cation's usual distance to its three nearest anions, and their means are over the cations. The mean bond length averages each kind of bond's median. The formation energy is from the elements' crystals and molecules, whose runs had their own cutoff and k-meshes, with no correction. The electrons' responses are plain r²SCAN's. The spectrum is of independent electrons on a finer mesh, with the empty bands raised by HSE06's shift. Tauc's line is fitted where α is 30,000 to 200,000 per cm, and no gap is given where it ends well below the cells' lowest transitions. The index is at 633 nm, from ε∞ in a finite field, with that spectrum's dispersion.", "check_against_measurements": {"summary": "Against measurements on dense films and bulk glasses of oxides and oxynitrides, this method's mean error, and its root-mean-square error in a change, were: density 1% low and 5% (45 cases); Young's modulus 18% low and 21% (29 cases); index 1% high and 3% (34 cases); dielectric constant κ 3% low and 37% (76 cases); Tauc gap 13% low and 23% (31 cases, and 1 with no value). Over amorphous materials of all sorts, they were 1% high and 2% for 50 bond lengths, and 1% high and 13% for 53 coordination numbers. No formation energy or thermal conductivity was compared.", "properties": {"density": {"bar": "met", "least_change_taken_as_resolved": "12%"}, "Young's modulus": {"bar": "missed, with an error in a change of 21% (23% among films), against a bar of 11% and 64% for predicting no change", "least_change_taken_as_resolved": "26%"}, "refractive index": {"bar": "missed, with an error in a change of 4.1% among films, against a bar of 3.5% and 19% for predicting no change", "least_change_taken_as_resolved": "7%"}, "dielectric constant κ": {"bar": "missed, with an error in a change of 37% (45% among films), against a bar of 15% and 90% for predicting no change", "least_change_taken_as_resolved": "57%"}, "mean bond length": {"bar": "missed, with an error in a change of 2.7% among films, against a bar of 2% and 22% for predicting no change", "least_change_taken_as_resolved": "4%"}, "mean coordination number": {"bar": "missed, with an error in a change of 13% (15% among films), against a bar of 10% and 69% for predicting no change", "least_change_taken_as_resolved": "17%"}}}, "atoms_in_the_cell": {"Ga": 7, "In": 23, "O": 62, "W": 4, "Zn": 5}, "density_g_per_cm3": 6.606, "youngs_modulus_gpa": 108.72, "mean_coordination": 5.487, "mean_bond_length_angstrom": 2.087, "formation_energy_ev_per_atom": -1.864, "bulk_modulus_gpa": 99.805, "shear_modulus_gpa": 41.23, "failures": [], "structure_from_the_learned_potential": {"cubic_cell_side_angstrom": 10.951, "positions_angstrom": {"Ga": [[0.584, 8.619, 6.326], [1.526, 4.354, 10.243], [5.118, 8.691, 6.243], [7.295, 3.782, 9.416], [6.03, 1.313, 2.682], [10.69, 3.139, 3.608], [8.116, 1.16, 10.73]], "In": [[2.7, 6.234, 4.607], [5.481, 3.796, 4.378], [9.627, 6.69, 9.092], [0.349, 1.24, 0.652], [8.27, 3.754, 1.983], [2.901, 3.079, 2.737], [6.782, 6.107, 0.327], [2.393, 1.631, 8.948], [4.451, 1.021, 5.756], [5.142, 10.946, 9.008], [3.442, 6.205, 1.472], [3.304, 10.807, 0.876], [0.23, 0.482, 6.154], [8.575, 4.747, 5.597], [4.606, 3.437, 10.776], [6.033, 6.759, 3.61], [4.263, 4.478, 7.63], [6.286, 9.439, 0.824], [9.751, 9.282, 0.667], [0.699, 5.637, 7.015], [4.587, 7.722, 9.481], [9.204, 0.486, 2.876], [10.349, 2.92, 8.265]], "O": [[5.184, 10.765, 2.145], [8.873, 3.422, 3.999], [4.897, 10.104, 5.086], [1.024, 7.07, 5.447], [2.545, 4.968, 6.375], [6.577, 5.369, 5.109], [1.38, 3.898, 3.984], [2.643, 9.774, 2.617], [0.818, 9.98, 7.68], [10.908, 1.369, 4.257], [10.42, 7.897, 2.511], [2.896, 1.634, 4.465], [8.113, 9.805, 1.758], [6.598, 0.51, 7.088], [2.102, 1.394, 1.753], [2.93, 3.832, 9.131], [2.885, 4.073, 0.882], [6.893, 8.155, 6.606], [7.641, 1.618, 1.744], [1.828, 6.835, 2.625], [7.263, 5.614, 2.265], [10.344, 4.099, 6.479], [9.373, 1.261, 7.01], [4.671, 5.91, 10.792], [8.637, 2.573, 9.54], [5.024, 7.798, 2.1], [9.628, 6.637, 0.308], [4.395, 7.539, 4.922], [1.636, 10.734, 10.054], [9.977, 8.754, 9.551], [10.407, 5.036, 2.328], [6.672, 7.92, 10.344], [1.344, 5.942, 0.255], [0.068, 4.921, 8.992], [3.978, 1.406, 10.444], [5.024, 2.843, 2.439], [9.23, 6.533, 4.651], [9.682, 9.086, 5.911], [10.103, 2.478, 1.903], [7.79, 5.56, 9.343], [0.756, 2.597, 10.04], [7.397, 8.361, 4.109], [4.999, 6.363, 7.887], [4.373, 3.172, 6.014], [0.836, 8.544, 0.255], [6.718, 0.139, 10.306], [8.685, 6.52, 7.072], [6.272, 1.781, 4.538], [1.169, 2.075, 7.211], [5.618, 3.41, 8.882], [8.316, 0.312, 4.726], [7.515, 3.121, 6.54], [4.437, 9.542, 10.635], [1.118, 9.864, 4.987], [10.9, 10.538, 2.1], [3.818, 0.874, 7.698], [6.81, 3.851, 0.299], [4.767, 9.154, 7.952], [0.352, 7.5, 7.943], [4.052, 5.161, 3.383], [2.459, 8.037, 9.225], [9.697, 0.32, 10.717]], "W": [[8.425, 7.885, 5.493], [7.753, 1.372, 6.089], [0.044, 6.475, 1.524], [1.003, 9.017, 9.416]], "Zn": [[2.147, 3.083, 5.708], [4.317, 9.261, 3.431], [1.006, 8.891, 3.139], [6.858, 6.551, 7.827], [1.668, 0.391, 3.528]]}}, "structure_relaxed_by_dft": {"cubic_cell_side_angstrom": 10.922, "positions_angstrom": {"Ga": [[0.632, 8.595, 6.319], [1.508, 4.333, 10.219], [5.098, 8.667, 6.219], [7.275, 3.756, 9.355], [6.014, 1.302, 2.666], [10.655, 3.129, 3.626], [8.088, 1.166, 10.71]], "In": [[2.683, 6.202, 4.575], [5.471, 3.793, 4.348], [9.617, 6.67, 9.071], [0.345, 1.216, 0.648], [8.27, 3.753, 1.975], [2.881, 3.084, 2.725], [6.806, 6.092, 0.318], [2.386, 1.63, 8.925], [4.42, 1.026, 5.735], [5.132, 10.92, 8.973], [3.436, 6.196, 1.451], [3.294, 10.777, 0.872], [0.235, 0.469, 6.148], [8.537, 4.745, 5.591], [4.607, 3.422, 10.777], [6.038, 6.762, 3.598], [4.254, 4.461, 7.61], [6.26, 9.395, 0.816], [9.694, 9.24, 0.655], [0.684, 5.618, 6.975], [4.569, 7.69, 9.455], [9.176, 0.475, 2.882], [10.317, 2.906, 8.229]], "O": [[5.162, 10.723, 2.141], [8.824, 3.404, 3.999], [4.89, 10.091, 5.063], [1.016, 7.048, 5.405], [2.542, 4.969, 6.365], [6.554, 5.364, 5.095], [1.367, 3.921, 3.978], [2.633, 9.732, 2.592], [0.869, 9.966, 7.681], [10.874, 1.357, 4.264], [10.389, 7.854, 2.582], [2.886, 1.646, 4.431], [8.075, 9.759, 1.763], [6.573, 0.512, 7.092], [2.094, 1.398, 1.744], [2.919, 3.817, 9.105], [2.858, 4.071, 0.871], [6.885, 8.15, 6.589], [7.632, 1.614, 1.745], [1.818, 6.807, 2.599], [7.246, 5.598, 2.267], [10.315, 4.08, 6.434], [9.353, 1.254, 6.991], [4.686, 5.868, 10.764], [8.627, 2.553, 9.501], [5.028, 7.774, 2.068], [9.527, 6.71, 0.319], [4.375, 7.518, 4.889], [1.618, 10.686, 10.065], [9.957, 8.748, 9.475], [10.338, 5.019, 2.261], [6.667, 7.892, 10.273], [1.301, 5.925, 0.239], [0.05, 4.906, 8.958], [3.969, 1.398, 10.417], [5.006, 2.836, 2.389], [9.222, 6.521, 4.65], [9.698, 9.096, 5.909], [10.089, 2.466, 1.904], [7.785, 5.535, 9.301], [0.736, 2.574, 10.004], [7.392, 8.36, 4.102], [4.99, 6.344, 7.864], [4.366, 3.167, 5.987], [0.77, 8.468, 0.285], [6.695, 0.131, 10.284], [8.693, 6.54, 7.058], [6.269, 1.789, 4.524], [1.167, 2.073, 7.186], [5.586, 3.365, 8.861], [8.28, 0.284, 4.726], [7.499, 3.124, 6.559], [4.426, 9.504, 10.605], [1.172, 9.849, 4.986], [10.862, 10.495, 2.105], [3.784, 0.851, 7.668], [6.825, 3.839, 0.29], [4.727, 9.126, 7.929], [0.408, 7.481, 7.927], [4.036, 5.133, 3.36], [2.45, 7.982, 9.283], [9.661, 0.297, 10.684]], "W": [[8.431, 7.889, 5.49], [7.724, 1.373, 6.075], [0.024, 6.493, 1.51], [0.994, 8.982, 9.405]], "Zn": [[2.143, 3.081, 5.698], [4.299, 9.237, 3.42], [0.995, 8.877, 3.152], [6.855, 6.593, 7.846], [1.656, 0.394, 3.503]]}}, "run_times": ["melt and quench on the learned potential PET-MAD-S 1.6 (with VASP's single points, to correct its pressure), 6 runs (101 atoms): 3,037 to 5,455 s each on 16 vCPUs (AMD EPYC).", "r²SCAN+rVV10 relaxation in VASP, 6 runs (101 atoms): 5,068 to 9,346 s each on 16 vCPUs (AMD EPYC).", "r²SCAN response to a field in VASP, 4 runs (101 atoms): 2,997 to 4,389 s each on 16 vCPUs (AMD EPYC).", "r²SCAN+rVV10 force constants in VASP, 4 runs (101 atoms): 2,190 to 2,489 s each on 16 vCPUs (AMD EPYC).", "r²SCAN+rVV10 elastic constants in VASP, 6 runs (101 atoms): 2,777 to 5,103 s each on 16 vCPUs (AMD EPYC).", "HSE06 levels in VASP, 4 runs (101 atoms): 370 to 563 s each on 16 vCPUs (AMD EPYC).", "r²SCAN optical spectrum in VASP, 4 runs (101 atoms): 2,111 to 3,603 s each on 16 vCPUs (AMD EPYC)."]}